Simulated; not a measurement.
{"material": "amorphous Y₀.₈Ta₀.₂O₁.₀₃N₀.₄₄ on 4H-SiC", "family": "amorphous insulators on GaN and silicon carbide", "design": {"channel": "4H-SiC", "host": "Y", "guest": "Ta", "share": 0.2, "nitrogen": 0.3}, "what": "one cell of amorphous Y₀.₈Ta₀.₂O₁.₀₃N₀.₄₄", "formula": "Ta8Y32N18O41", "method": "Quenched from the melt with the learned potential PET-MAD, which also gave the vibrations, and relaxed with its cell in r²SCAN (our DFT code). The gap with vibrations is from one snapshot, so its difference from the gap at rest is noisy. A gap is at Γ. It passes over one filled level for every 20 anions, and up to as many empty ones that are spread over fewer than ten atoms. The optical permittivity is from r²SCAN in VASP.", "check_against_measurements": {"summary": "Barriers for holes were compared with 18 photoemission values from three groups, mostly of simple oxides on GaN. A change of insulator within one group's values was 0.63 eV off, against 1.03 eV for predicting no change, but among the metal oxides alone it was hardly better than predicting no change. Barriers for electrons failed the same check (1.6 eV off, no better than no change), and oxynitrides, the interface's own dipole and the other properties are unchecked.", "properties": {"barrier for holes": {"bar": "missed, with an error in a change of 0.63 eV, where 0.5 was allowed and predicting no change gives 1.03", "least_change_taken_as_resolved": "0.65 eV"}}, "failed": {"barrier for electrons": "an error in a change of 1.63 eV, against a bar of 0.50 and 1.60 for predicting no change"}}, "known_limit": "Against 12 measured cases on GaN and SiC, ten of this method's conduction edges were within about 0.8 eV, as often high as low. MgO's was about 3 eV too low, and that of an oxide of Al and Ti 1.5 eV too high. So a change in the barrier for electrons between insulators was no better than predicting none.", "caveats": ["By our own rule, a cell is partly crystallised if its cations' strongest Bragg peak is over half a perfect crystal's. Glassy ones have 0.15 to 0.4 of it, and some lie between.", "The hybrid's gaps of these glasses can miss those of real films by about 2 eV either way. Silica's is 9.9 eV against a measured 8.9 (Afanas'ev and Stesmans, 2000), and MgO's barriers on GaN are 2.3 eV for holes and 0.1 for electrons, against a measured 1.2 and 2.8 (Supardan and colleagues, 2019)."], "quench_ps": 13.8, "partly_crystallised": false, "density_g_cm3": 5.847, "optical_permittivity_zz": 4.593, "gap_ev": {"r2scan": 3.068, "hse06": 3.852, "dielectric_dependent_pbe0": 4.338, "dielectric_dependent_pbe0_with_vibrations": 4.117}, "cations": {"Ta": {"anions_around": 5.125, "median_bond_angstrom": 1.983}, "Y": {"anions_around": 6.188, "median_bond_angstrom": 2.324}}, "largest_force_left_ev_angstrom": 0.052, "structure_from_learned_potential": {"lattice_angstrom": [[11.393, 0.0, 0.0], [0.0, 11.393, 0.0], [0.0, 0.0, 11.393]], "sites_fractional": [["Ta", 0.0403, 0.8732, 0.407], ["O", 0.1645, 0.2042, 0.3521], ["N", 0.4849, 0.7233, 0.9224], ["Y", 0.1445, 0.3968, 0.4227], ["Y", 0.2758, 0.0871, 0.2356], ["Y", 0.1887, 0.3963, 0.7074], ["Y", 0.2475, 0.8841, 0.6666], ["Y", 0.8721, 0.5279, 0.8412], ["O", 0.2133, 0.4497, 0.0521], ["N", 0.7846, 0.9269, 0.7083], ["N", 0.9705, 0.5274, 0.0251], ["Y", 0.0071, 0.9219, 0.113], ["N", 0.5729, 0.0726, 0.6117], ["Y", 0.7193, 0.787, 0.8701], ["N", 0.1619, 0.7583, 0.7944], ["Y", 0.6617, 0.2031, 0.4725], ["Y", 0.2973, 0.848, 0.9462], ["N", 0.271, 0.2579, 0.8131], ["Ta", 0.5659, 0.6268, 0.0348], ["Y", 0.8819, 0.4797, 0.3488], ["O", 0.4041, 0.6969, 0.2998], ["O", 0.4104, 0.7805, 0.6043], ["Y", 0.8416, 0.6849, 0.1138], ["O", 0.6328, 0.263, 0.1159], ["Y", 0.1628, 0.1311, 0.535], ["Ta", 0.4314, 0.3874, 0.4739], ["O", 0.7688, 0.0977, 0.3598], ["O", 0.2101, 0.5377, 0.5615], ["Y", 0.9954, 0.8657, 0.8324], ["Ta", 0.6672, 0.5027, 0.5715], ["Ta", 0.4981, 0.3204, 0.1918], ["O", 0.4019, 0.986, 0.3332], ["Y", 0.7677, 0.7734, 0.5764], ["O", 0.8984, 0.3418, 0.1888], ["Ta", 0.9057, 0.3473, 0.5827], ["Y", 0.2945, 0.5645, 0.1881], ["O", 0.811, 0.2077, 0.5879], ["Y", 0.5062, 0.084, 0.0152], ["O", 0.0497, 0.5166, 0.7701], ["N", 0.5047, 0.5422, 0.497], ["Y", 0.9253, 0.0823, 0.6722], ["N", 0.4898, 0.4856, 0.1309], ["O", 0.1059, 0.0135, 0.6987], ["N", 0.1691, 0.7979, 0.4894], ["O", 0.9359, 0.7693, 0.4991], ["Y", 0.8769, 0.1784, 0.9861], ["Y", 0.3255, 0.6649, 0.4744], ["O", 0.2446, 0.701, 0.066], ["O", 0.1186, 0.9642, 0.2664], ["N", 0.507, 0.2872, 0.3629], ["O", 0.6019, 0.954, 0.8817], ["O", 0.9198, 0.8202, 0.2601], ["Y", 0.458, 0.6163, 0.7627], ["O", 0.9563, 0.3101, 0.4164], ["O", 0.3601, 0.9709, 0.0852], ["Y", 0.4634, 0.8619, 0.2011], ["Y", 0.4797, 0.9367, 0.4991], ["O", 0.7524, 0.5503, 0.233], ["O", 0.3242, 0.0385, 0.5689], ["O", 0.6346, 0.835, 0.4072], ["O", 0.0892, 0.4804, 0.2611], ["N", 0.0028, 0.0212, 0.4736], ["O", 0.9801, 0.4979, 0.5189], ["O", 0.5186, 0.202, 0.8595], ["O", 0.962, 0.0667, 0.8638], ["O", 0.1298, 0.9408, 0.9723], ["Y", 0.3988, 0.1503, 0.7147], ["O", 0.299, 0.5155, 0.8227], ["Y", 0.7423, 0.9453, 0.2563], ["Ta", 0.6646, 0.0342, 0.7513], ["O", 0.7993, 0.3533, 0.925], ["Y", 0.9542, 0.1506, 0.3127], ["N", 0.8774, 0.8235, 0.9855], ["Y", 0.6034, 0.6463, 0.3304], ["O", 0.3292, 0.9992, 0.8208], ["N", 0.0573, 0.2494, 0.0214], ["O", 0.5571, 0.3489, 0.6063], ["Y", 0.1528, 0.5986, 0.9199], ["O", 0.8826, 0.7071, 0.744], ["O", 0.7565, 0.1567, 0.8103], ["Y", 0.0535, 0.6551, 0.6201], ["O", 0.8843, 0.0614, 0.1483], ["N", 0.7863, 0.4357, 0.6837], ["O", 0.5977, 0.9937, 0.153], ["N", 0.0401, 0.2668, 0.6428], ["Y", 0.1519, 0.1163, 0.8805], ["N", 0.621, 0.7369, 0.1518], ["N", 0.7207, 0.6, 0.9711], ["Ta", 0.0493, 0.399, 0.1009], ["O", 0.5282, 0.4636, 0.8627], ["N", 0.385, 0.2278, 0.1173], ["Y", 0.7489, 0.4182, 0.0911], ["O", 0.7452, 0.61, 0.4666], ["O", 0.7431, 0.3892, 0.4569], ["Y", 0.6524, 0.3285, 0.7994], ["O", 0.6446, 0.6429, 0.6795], ["O", 0.322, 0.4594, 0.3606], ["Y", 0.3694, 0.367, 0.9369], ["O", 0.3027, 0.3059, 0.554]]}, "structure_after_r2scan": {"lattice_angstrom": [[11.339, -0.074, 0.126], [-0.074, 11.396, -0.058], [0.126, -0.058, 11.432]], "sites_fractional": [["Ta", 0.0406, 0.8693, 0.4083], ["O", 0.162, 0.1986, 0.3555], ["N", 0.487, 0.7215, 0.9268], ["Y", 0.1443, 0.3925, 0.4216], ["Y", 0.2786, 0.0841, 0.24], ["Y", 0.1891, 0.3977, 0.7084], ["Y", 0.2483, 0.8855, 0.6661], ["Y", 0.8704, 0.5286, 0.8398], ["O", 0.2124, 0.4577, 0.0512], ["N", 0.7803, 0.9266, 0.7157], ["N", 0.9693, 0.5316, 0.0251], ["Y", 0.01, 0.9214, 0.1146], ["N", 0.5759, 0.0666, 0.6132], ["Y", 0.7207, 0.7917, 0.8737], ["N", 0.1651, 0.763, 0.7987], ["Y", 0.659, 0.2018, 0.4729], ["Y", 0.2993, 0.8531, 0.9435], ["N", 0.2761, 0.2611, 0.8128], ["Ta", 0.5666, 0.6279, 0.0377], ["Y", 0.8823, 0.481, 0.3481], ["O", 0.4043, 0.6967, 0.3012], ["O", 0.4105, 0.7816, 0.6034], ["Y", 0.8427, 0.6848, 0.1138], ["O", 0.6243, 0.2623, 0.1109], ["Y", 0.1636, 0.1289, 0.5382], ["Ta", 0.4301, 0.3855, 0.4732], ["O", 0.7646, 0.0939, 0.3597], ["O", 0.2099, 0.5356, 0.5618], ["Y", 0.9976, 0.869, 0.8338], ["Ta", 0.6653, 0.5023, 0.5704], ["Ta", 0.4918, 0.3245, 0.1921], ["O", 0.4031, 0.9804, 0.3318], ["Y", 0.7665, 0.7754, 0.5774], ["O", 0.8957, 0.3455, 0.1837], ["Ta", 0.9039, 0.3466, 0.5788], ["Y", 0.2892, 0.568, 0.1903], ["O", 0.8128, 0.2041, 0.5802], ["Y", 0.5128, 0.0895, 0.0216], ["O", 0.0507, 0.5209, 0.7713], ["N", 0.5049, 0.5413, 0.4964], ["Y", 0.9207, 0.0834, 0.6767], ["N", 0.4871, 0.4866, 0.1268], ["O", 0.105, 0.016, 0.6999], ["N", 0.168, 0.7969, 0.4917], ["O", 0.9346, 0.7626, 0.4959], ["Y", 0.8787, 0.1808, 0.9893], ["Y", 0.3262, 0.6635, 0.4765], ["O", 0.246, 0.7076, 0.0698], ["O", 0.1211, 0.9575, 0.269], ["N", 0.5075, 0.2882, 0.3603], ["O", 0.6014, 0.9519, 0.89], ["O", 0.9176, 0.8183, 0.2596], ["Y", 0.4596, 0.6158, 0.7658], ["O", 0.955, 0.3111, 0.4109], ["O", 0.3626, 0.9748, 0.0843], ["Y", 0.46, 0.8587, 0.195], ["Y", 0.4817, 0.9349, 0.4969], ["O", 0.752, 0.5495, 0.2341], ["O", 0.3261, 0.0392, 0.5673], ["O", 0.6389, 0.8333, 0.4095], ["O", 0.0911, 0.4789, 0.26], ["N", 0.0002, 0.0152, 0.4774], ["O", 0.9808, 0.4978, 0.5155], ["O", 0.5354, 0.1792, 0.8482], ["O", 0.9628, 0.067, 0.8684], ["O", 0.1331, 0.9468, 0.9738], ["Y", 0.4019, 0.1509, 0.7113], ["O", 0.2977, 0.519, 0.8241], ["Y", 0.742, 0.9416, 0.2539], ["Ta", 0.6587, 0.0368, 0.7579], ["O", 0.7966, 0.3535, 0.9244], ["Y", 0.953, 0.1438, 0.3217], ["N", 0.8796, 0.825, 0.9884], ["Y", 0.6048, 0.6487, 0.3325], ["O", 0.328, 0.0008, 0.8156], ["N", 0.057, 0.2592, 0.0122], ["O", 0.5533, 0.3446, 0.6029], ["Y", 0.1514, 0.6042, 0.9209], ["O", 0.8847, 0.7088, 0.7431], ["O", 0.7651, 0.1563, 0.8035], ["Y", 0.0504, 0.6535, 0.6191], ["O", 0.8909, 0.0629, 0.1517], ["N", 0.7854, 0.4355, 0.681], ["O", 0.5983, 0.9926, 0.1542], ["N", 0.0396, 0.2704, 0.6378], ["Y", 0.1538, 0.1188, 0.8804], ["N", 0.6231, 0.7381, 0.1542], ["N", 0.7206, 0.5993, 0.972], ["Ta", 0.0457, 0.4037, 0.0991], ["O", 0.5258, 0.4565, 0.855], ["N", 0.3791, 0.2309, 0.1191], ["Y", 0.7449, 0.419, 0.0911], ["O", 0.7457, 0.6091, 0.4671], ["O", 0.7438, 0.3883, 0.4571], ["Y", 0.6553, 0.3255, 0.7966], ["O", 0.6443, 0.6407, 0.6799], ["O", 0.3242, 0.4561, 0.3576], ["Y", 0.3629, 0.3752, 0.9397], ["O", 0.2978, 0.3044, 0.5518]]}, "run_times": ["r²SCAN and HSE06 on the channel's crystal in our DFT code (8 atoms): 8 s on 16 vCPUs (Intel Xeon).", "melt, quench and vibrations of the glass with PET-MAD, 6 runs (99 atoms): 2,468 to 2,972 s each on 4 vCPUs (AMD EPYC).", "r²SCAN relaxation of the glass in our DFT code, 6 runs (99 atoms): 147 to 1,969 s each on 16 vCPUs (AMD EPYC, Intel Xeon).", "levels of the glass in our DFT code, once with HSE06 and twice with dielectric-dependent PBE0, 6 runs (99 atoms): 269 to 788 s each on 16 vCPUs (Intel Xeon).", "melt and quench of the insulator on the channel with PET-MAD, 10 runs (275 atoms): 1,098 to 1,495 s each on 16 vCPUs (AMD EPYC).", "r²SCAN relaxation of the stack in our DFT code, 10 runs (371 atoms): 267 to 527 s each on 16 vCPUs (AMD EPYC, Intel Xeon)."]}